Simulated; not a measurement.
{"formula": "BaAg2Se2", "space_group": "Pnma", "property": "lattice thermal conductivity", "of": {"temperature_K": 600}, "method": {"name": "the phonons' Boltzmann equation with three-phonon, four-phonon and isotope scattering, and wave-like tunnelling between branches, on forces from r²SCAN+rVV10", "program": "The DFT code, phono3py 4.13 and FourPhonon 1.3, with our own scripts for the force constants", "known_error": "In our tests near 300 K, some in PBEsol, crystals that were too anharmonic for this method or had imaginary modes came out at 0.3 to 4 times the measured value."}, "notes": ["The crystal is taken as perfectly ordered, and any mixing of its elements on one kind of site, as in a solid solution, would usually lower the conductivity, and greatly if their masses differ widely.", "An element's sites are numbered in the order in which the structure lists them.", "Wavevectors q are in the reciprocal axes of the conventional cell.", "The remaining notes are on the crystal's structure and ground state.", "r²SCAN+rVV10 puts Cu's and Ag's filled d levels too high, so such a compound's gap is typically 0.6 to 1.1 eV too narrow, and can close."], "caution": "Some of these results are doubtful; see the notes after them.", "values": {"conductivity_W_per_m_K": null}, "structure": {"cell": {"a": 10.395, "b": 4.364, "c": 11.223}, "sites": [["Ag", "4c", 0.0582, 0.25, 0.0857], ["Ag", "4c", 0.0646, 0.25, 0.5494], ["Ba", "4c", 0.254, 0.25, 0.807], ["Se", "4c", 0.3167, 0.25, 0.5182], ["Se", "4c", 0.4811, 0.25, 0.1883]], "relaxed_in": "r²SCAN+rVV10", "starting_structure": "a calculated one from the Alexandria database"}, "ground_state": {"method": "r²SCAN+rVV10", "program": "dft", "energy_above_hull_meV_per_atom": 0, "magnetic_order": "none"}, "notes_on_the_results": {"notes": ["The conductivity isn't settled, since in displacements as large as thermal motion's at 600 K the cubic forces are 38.9% of the harmonic ones, and we trust force constants of the lattice at rest only up to 30%. The fitted force constants give no imaginary phonon.", "Its phonons' widths are on average 25.5% of their frequencies, counting none as over 100%, where we trust this perturbation theory only up to 8%. Without four-phonon scattering, whose calculated rates are unsure once they are so high, the mean width would be 15.1%. The solution itself came to 0.28 W/(m K), as a mean over directions. That and the figures below may be far off, and count as no values. In our tests, crystals that were too anharmonic mostly came out at 0.4 to 0.9 times their measured conductivities, but CuI at 4 times. The force constants were fitted to the forces in 70 randomly displaced supercells, with Born charges found by perturbation theory with r²SCAN.", "By direction, the solution came to 0.25 W/(m K) along a, 0.31 along b and 0.28 along c.", "The heat capacity is 1.62 MJ/(m³ K). In displacements as large as classical thermal motion's, the cubic forces are 39% of the harmonic ones. The strongest bonds set that figure, which says little of a loosely held atom. Over all the modes, most of which carry little heat, the phonons' widths are on average 25.5% of their frequencies, and would be 15.1% without four-phonon scattering. Four-phonon collisions make 42% of the scattering of those that carry the heat.", "Half of the heat is carried by phonons below 28 cm⁻¹, and nine tenths below 96, in a spectrum that reaches 191. Half is carried by free paths of over 1.9 nm, in modes that hold 0.70% of the heat capacity. Half is carried by phonons that are faster than 1.4 km/s, and half by those that live longer than 0.97 ps. These medians follow whichever modes still carry the heat, so more scattering can raise them.", "By frequency, in steps of 20 cm⁻¹ from zero, the shares of the heat are 31, 31, 14, 9, 7, 3 and 2%, with 4% above 140. By branch, counted from the lowest at each wavevector, the first 6 carry 12, 31, 3, 8, 1 and 3%, and the other 54 together 42%.", "These are the 8 modes with the largest shares of the heat on this mesh of 325 wavevectors, each with its number of equivalent wavevectors, its frequency, speed and lifetime, and their joint share: branch 2 at q = (0, 0, 1/5), ×2, 11 cm⁻¹, 1.8 km/s, 17 ps, 5.6%; branch 2 at q = (1/5, 0, 0), ×2, 12 cm⁻¹, 1.8 km/s, 13 ps, 4.6%; branch 4 at q = (0, 0, 1/5), ×2, 21 cm⁻¹, 3.3 km/s, 3.6 ps, 3.9%; branch 2 at q = (0, 1/13, 1/5), ×4, 15 cm⁻¹, 1.6 km/s, 7.5 ps, 3.5%; branch 2 at q = (0, 1/13, 0), ×2, 9 cm⁻¹, 1.6 km/s, 13 ps, 3.1%; branch 2 at q = (1/5, 1/13, 0), ×4, 15 cm⁻¹, 1.6 km/s, 5.2 ps, 2.6%; branch 2 at q = (1/5, 0, 1/5), ×4, 14 cm⁻¹, 1.4 km/s, 5.4 ps, 2.0%; branch 4 at q = (1/5, 0, 0), ×2, 21 cm⁻¹, 3.1 km/s, 1.5 ps, 1.6%. The modes nearest Γ also stand for the longer waves that the mesh misses, so their shares, and those of the lowest frequencies, depend on the mesh. The four-phonon rates are sampled at random, so the lifetime and share of a mode that is scattered mostly that way can be far off.", "It would be 39% higher without four-phonon scattering, the same with one isotope of each element, and the same by relaxation times, which treat every collision as resisting the flow. Tunnelling between modes gives 68% of it, or 0.19 W/(m K), which is left out of the shares of the heat above. Our own correction for the longest sound waves, which phono3py's mesh samples poorly, gives 5% of the conductivity. In grains of 100 nm, whose walls scatter every phonon, it is 0.28 W/(m K), or 100% as much. That includes 0.19 W/(m K) of tunnelling, which was calculated again with the walls' scattering added to the modes' widths. Of the heat in those grains, tunnelling aside, half is carried below 30 cm⁻¹ and nine tenths below 97, and the lowest three branches carry 43%. With tunnelling, the conductivity within such a grain is 0.25 W/(m K) along a, 0.31 along b and 0.27 along c. Tunnelling isn't calculated again for the mean values without four-phonon scattering and with one isotope of each element, but is held at 0.19 W/(m K).", "By the fitted force constants, the lowest optical mode at Γ is 20 cm⁻¹, moving the atoms mostly along b, with 47% of its kinetic energy on Ag (47% on Ag1), 27% on Se (27% on Se1) and 25% on Ba; and the lowest mode of the waves that double the cell, at q = (1/2, 0, 0), is 17 cm⁻¹, moving the atoms mostly along b, with 44% of its kinetic energy on Ag (35% on Ag1), 29% on Se (22% on Se1) and 28% on Ba. Under 40 cm⁻¹ the fit can be off by tens of cm⁻¹, and can hide a weak instability. A mode can be low because its atoms are heavy, so these shares needn't show which atom is held most loosely.", "At 600 K its phonons are strongly damped. Heat then also shifts their frequencies, which is left out, and can change the value by a third or more.", "A separate calculation of its harmonic spectrum, by frozen waves, found no imaginary mode at its own wavevectors."]}, "run_times": {"this_property": ["Drawing of randomly displaced supercells: 2 s on 4 vCPUs (AMD EPYC).", "r²SCAN+rVV10 single point, 74 runs: from 15 s (60 atoms, 2×2×2 k-mesh) to 3.0 min (100 atoms, 12 k-points) on 16 vCPUs, summing to 67 min.", "r²SCAN DFPT permittivity and Born charges with their ground state (20 atoms, 84 k-points, further k-points of its own for the field's response): 6.1 min on 16 vCPUs (Intel Xeon).", "phono3py and FourPhonon, phonon Boltzmann transport with three-phonon scattering and randomly sampled four-phonon processes, after a fit of force constants to given forces (20 atoms, 325 three-phonon q-points): 3.4 min on 16 vCPUs (AMD EPYC).", "Together these used 20 vCPU-hours."]}}